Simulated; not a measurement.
{"formula": "MgZrPt6", "space_group": "P4/mmm", "property": "plasma frequency and Fermi velocity", "method": {"name": "r²SCAN", "program": "The DFT code and BoltzTraP2 26.3.1", "known_error": "In our tests on 28 metals, its plasma frequencies missed the measured ones by 13% in the median and were mostly too high, most of all in the magnets Fe and FeSn, at 1.7 and 2.6 times the measured."}, "notes": ["BoltzTraP2 interpolated the bands from 400 irreducible k-points. The sums over the Fermi surface are at 300 K, without spin–orbit coupling. The plasma frequency is Drude's, unscreened. All electrons are taken to have one mean free path λ, which isn't calculated. Correlations that make electrons heavier are left out."], "values": {"plasma_frequency_eV": 4.45, "rms_fermi_velocity_1e5_m_per_s": 4.12, "resistivity_times_mean_free_path_1e-16_ohm_m2": 11.6, "lowest_plasma_frequency_eV": 3.91, "highest_plasma_frequency_eV": 4.69, "resistivity_times_mean_free_path_along_best_axis_1e-16_ohm_m2": 10.7, "resistivity_times_mean_free_path_along_worst_axis_1e-16_ohm_m2": 13.8}, "structure": {"cell": {"a": 3.988, "c": 7.893}, "sites": [["Mg", "1a", 0, 0, 0], ["Zr", "1b", 0, 0, 0.5], ["Pt", "1c", 0.5, 0.5, 0], ["Pt", "1d", 0.5, 0.5, 0.5], ["Pt", "4i", 0, 0.5, 0.2472]], "relaxed_in": "r²SCAN", "starting_structure": "a calculated one from the Alexandria database"}, "ground_state": {"method": "r²SCAN", "program": "dft", "energy_above_hull_meV_per_atom": 0, "magnetic_order": "none"}, "notes_on_the_results": {"notes": ["The plasma frequency is 4.69 eV in the ab plane and 3.91 along c, with a root mean square of 4.45. On their own k-mesh, these sums have 0.70 states per eV and atom at the Fermi level.", "The resistivity times λ is 10.7 × 10⁻¹⁶ Ω m² in the ab plane and 13.8 along c, with a harmonic mean of 11.6."]}, "run_times": {"this_property": ["r²SCAN single point with band energies, 2 runs (8 atoms, 384 k-points): 15 s (bands at 72 k-points) and 18 s (bands at 165 k-points) on 4 vCPUs (AMD EPYC).", "r²SCAN single point with band energies, 3 runs (8 atoms, 384 k-points): from 8 s (bands at 400 k-points) to 13 s (bands at 320 k-points) on 16 vCPUs (AMD EPYC), summing to 32 s.", "BoltzTraP2, band interpolation and Boltzmann transport, 3 runs (8 atoms, 8 bands): from 6 s (72 irreducible k-points) to 13 s (400 irreducible k-points) on 4 vCPUs (AMD EPYC), summing to 26 s.", "Together these used 12 vCPU-minutes."]}}